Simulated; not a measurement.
{"formula": "SrCaMgIn", "space_group": "F-43m", "property": "plasma frequency and Fermi velocity", "method": {"name": "r²SCAN", "program": "The DFT code and BoltzTraP2 26.3.1", "known_error": "In our tests on 28 metals, its plasma frequencies missed the measured ones by 13% in the median and were mostly too high, most of all in the magnets Fe and FeSn, at 1.7 and 2.6 times the measured."}, "notes": ["BoltzTraP2 interpolated the bands from 364 irreducible k-points. The sums over the Fermi surface are at 300 K, without spin–orbit coupling. The plasma frequency is Drude's, unscreened. All electrons are taken to have one mean free path λ, which isn't calculated. Correlations that make electrons heavier are left out."], "structure": {"cell": {"a": 7.976}, "sites": [["Sr", "4a", 0, 0, 0], ["Ca", "4b", 0.5, 0.5, 0.5], ["Mg", "4c", 0.25, 0.25, 0.25], ["In", "4d", 0.75, 0.75, 0.75]], "relaxed_in": "r²SCAN", "starting_structure": "a calculated one from the Alexandria database"}, "values": {"plasma_frequency_eV": 4.39, "rms_fermi_velocity_1e5_m_per_s": 6.7, "resistivity_times_mean_free_path_1e-16_ohm_m2": 17.5}, "ground_state": {"method": "r²SCAN", "program": "dft", "energy_above_hull_meV_per_atom": 30, "magnetic_order": "none"}, "notes_on_the_results": {"notes": ["On their own k-mesh, these sums have 0.52 states per eV and atom at the Fermi level."]}, "run_times": {"this_property": ["r²SCAN single point with band energies, 7 runs (4 atoms, 7×7×7 k-mesh): from 8 s (bands at 29 k-points) to 18 s (bands at 320 k-points) on 4 vCPUs (AMD EPYC), summing to 88 s.", "BoltzTraP2, band interpolation and Boltzmann transport, 4 runs (4 atoms, 3 bands): from 9 s (145 irreducible k-points) to 13 s (29 irreducible k-points) on 4 vCPUs (AMD EPYC), summing to 44 s.", "Together these used 8.8 vCPU-minutes."]}}